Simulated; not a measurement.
{"formula": "Mg2C", "space_group": "Fm-3m", "property": "point defect", "of": {"defect": "Si on C's site"}, "method": {"name": "r²SCAN supercell at one k-point, searched from several starting structures in PBEsol, corrected for its size, and set against HSE06's band edges", "program": "VASP 6.6.1, with our DFT code for the band edges and the permittivity, and pydefect 0.10.1 for the correction", "known_error": "This sort of defect wasn't checked systematically, but donors' levels deeper than 0.1 eV were 0.4 eV from measured ones on average, and anion vacancies' 0.6 eV; formation energies were 0.5 eV off for Schottky and Frenkel pairs, nearly all in halides, and a like calculation of neutral oxygen vacancies was 0.8 eV off."}, "notes": ["Aligned by the mean electrostatic potential, HSE06's valence-band top lies 0.40 eV below r²SCAN's, and its conduction-band bottom 0.11 eV below r²SCAN's, whose gap is 1.11 eV with the supercell's settings. Unless it is said below, a deep level stays put while those edges move, so its depth changes by that edge's shift.", "An electron that might trap itself beside it wasn't sought. Only the nearest neighbours are listed, so longer bonds may be left out.", "The remaining notes are on the crystal's structure and ground state.", "The gap in r²SCAN is typically 20 to 30% too narrow, by our tests."], "caution": "Some of these results are doubtful; see the notes after them.", "structure": {"cell": {"a": 5.422}, "sites": [["Mg", "8c", 0.25, 0.25, 0.25], ["C", "4a", 0, 0, 0]], "relaxed_in": "r²SCAN", "starting_structure": "a calculated one from the Materials Cloud three-dimensional crystals database, as copied in the data set Massive Atomic Diversity"}, "values": {"host_band_gap_eV": 1.4, "stable_charges": [0], "further_charges_may_be_stable": true, "transition_levels": [], "formation_energy_with_fermi_level_at_valence_band_top_eV": {"0": 1.37}, "formation_energy_with_fermi_level_in_mid_gap_eV": 1.37, "growth_for_these_energies": {"favours_the_defect": "most", "chemical_potentials_from_elements_at_0_K_eV": {"Si": -0.61, "C": 0.0}, "in_equilibrium_with": ["the phases into which the crystal would decompose, in its place", "elemental C", "elemental Mg", "solid Mg₂Si from the Materials Project"]}}, "ground_state": {"method": "r²SCAN", "program": "our DFT code", "energy_above_hull_meV_per_atom": 161, "magnetic_order": "none"}, "notes_on_the_results": {"notes": ["Charges from +4 to −2 were calculated, in a supercell of 60 atoms whose images lie 10.1 Å apart. There, at one mean-value k-point, away from Γ, VASP relaxed 22 defect structures with PBEsol, and then, with r²SCAN, the best at each charge that the defect held. A relaxation stops, often at its first step in the second functional, once it is predicted to gain under 4 meV more in the first or 8 meV in the second, and that gain is counted. One that runs out of steps may have up to 50 meV left. The size correction (after Kumagai and Oba) uses a static permittivity of 15.1.", "At a charge of 0, it has 8 Mg at 2.50 Å, where C had 8 Mg at 2.35 Å. At a charge of +1, with one unpaired electron and 75% of the atoms' spin on one Si and six C, it has 8 Mg at 2.51 to 2.54 Å, where C had 8 Mg at 2.35 Å.", "These energies put the crystal 161 meV per atom above its competing phases of other formulas, so it is taken as level with them, which narrows the chemical potentials' range or fixes them.", "At a charge of +1 the defect can capture an electron from the conduction-band bottom, which frees 1.24 eV. Its luminescence isn't settled, since its level (+1/0) turns on whether one of its orbitals moves with a band edge, which is in doubt, so these numbers are only for information. The atoms then move, by 0.6 amu^½ Å in mass-weighted distance, and give 0.18 eV to phonons, so the emission peaks at 1.06 eV. Of that relaxation, 0.11 eV is the correction for the cell's size, mostly for the ions' polarisation beyond it. The motion and its forces are only those within the cell. They relax too little within the cell for the phonons' energy to be told from noise, but by a classical estimate the band is 0.23 eV wide at half its height at 300 K. As it came, that energy is 55 meV, for a Huang–Rhys factor of 3.3, which is only for information. The two states' parabolas cross 1.6 eV up, which is the classical barrier to capture without light. Any error in HSE06's gap passes into these energies.", "The energy at a charge of +1 turns on whether one of its orbitals shifts with a band edge from r²SCAN to HSE06, so neither that nor its levels are settled. Whether a charge more positive than 0 is stable isn't known, since that turns on an energy that this method can't give.", "These numbers aren't settled, and are only for information. With the Fermi level at the valence-band top, the formation energy came out at 3.94 eV at a charge of +4, 2.85 eV at +3, 1.71 eV at +2 and 1.22 eV at +1. Counted from the valence-band top, the runs put the level (+1/0) at 0.15 eV.", "No growth is in equilibrium with so unstable a crystal. Its own atoms' chemical potentials are on average 0.16 eV higher than those that are used, and one element's may be many times that, which would shift the formation energies, but not the levels."]}, "run_times": {"this_property": ["Our DFT code, r²SCAN single point (3 atoms, 6×6×6 k-mesh): 4 s on 4 vCPUs (AMD EPYC).", "Our DFT code, HSE06 single point with band energies, 2 runs (3 atoms, 7×7×7 k-mesh): 7 s (bands at 1 k-point) and 10 s (bands at 3 k-points) on 16 vCPUs (AMD EPYC).", "Our DFT code, r²SCAN single point with band energies (3 atoms, 432 k-points, bands at 4 k-points): 4 s on 4 vCPUs (AMD EPYC).", "Our DFT code, r²SCAN DFPT Γ-point phonons, permittivity and Born charges with their ground state (3 atoms, 7×7×7 k-mesh, further k-points of its own for the field's response): 9 s on 4 vCPUs (AMD EPYC).", "pydefect, finite-size charge corrections, 25 runs: 2 to 3 s each on 4 vCPUs, summing to 52 s.", "Its runs, timed or not, include those on the perfect crystal, and any on an element, but not those behind its hull of competing phases."]}}